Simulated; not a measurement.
{"formula": "InSn(BF4)F2", "space_group": "C2", "property": "orbital make-up of the electronic states", "method": {"name": "r²SCAN+rVV10, with Löwdin's projections of the states", "program": "our DFT code", "known_error": "In our tests on 61 crystals, our DFT code and VASP agreed within 0.05 eV on a centre and 1 point on a share nine times in ten, but another choice of orbitals often changes a share by 10 to 60% of itself, and typically moves a centre by 0.1 eV, or by 0.3 for an early metal's d and 0.7 for a metal's p."}, "notes": ["Our DFT code projects the states on free atoms' orbitals, made orthogonal by Löwdin's method, and our own script averages over energy, so counts and shares are approximate.", "A shell's centre is the mean energy of the middle 80% of its filled states, over all its element's atoms, and its marks are the means around their 10% and 90% points. Its count includes its share of the bonds, so a formally empty shell has one too.", "What a shell has below the lowest energy that is counted, as in the 2s bands of N, O and F, is left out, so its count can be short.", "Energies are from the valence-band top, and states are counted down to −12 eV, or −17 for In 5s and Sn 5s. A shell may have gaps between its marks, so its centre is a mean and needn't be a level. Weight in a distant band can pull a mark far out, and the centre too.", "The shares of the highest filled and the lowest empty state are means over any states that are degenerate with them. Those within 0.3 eV can differ, since a flatter band nearby can outweigh that state.", "The rest of the states lies in shells that aren't named, such as most elements' outer s, or in no orbital, as between the atoms.", "These states are calculated without spin–orbit coupling, which would split In 5p and Sn 5p.", "The remaining notes are on the crystal's structure and ground state.", "The gap of a halide in r²SCAN+rVV10 is typically 25 to 35% too narrow, by our tests."], "caution": "The crystal's structure or ground state is in some doubt; see the notes after the results.", "values": {"filled_shells": {"In 5s": {"electrons_per_atom": 1.8, "centre_eV": -1.38, "lower_mark_eV": -5.6, "upper_mark_eV": -0.4}, "In 5p": {"electrons_per_atom": 0.5, "centre_eV": -3.06, "lower_mark_eV": -6.2, "upper_mark_eV": -0.5}, "Sn 5s": {"electrons_per_atom": 1.7, "centre_eV": -3.77, "lower_mark_eV": -8.0, "upper_mark_eV": -1.0}, "Sn 5p": {"electrons_per_atom": 0.9, "centre_eV": -3.65, "lower_mark_eV": -6.8, "upper_mark_eV": -0.8}, "B 2p": {"electrons_per_atom": 0.8, "centre_eV": -7.53, "lower_mark_eV": -7.9, "upper_mark_eV": -6.3}, "F 2p": {"electrons_per_atom": 5.5, "centre_eV": -4.97, "lower_mark_eV": -7.9, "upper_mark_eV": -3.5}}, "shares_within_0.3_eV_of_the_valence_band_top_percent": {"In 5s": 50, "F 2p": 19, "Sn 5s": 17, "Sn 5p": 8, "In 5p": 5, "the rest": 1}, "shares_within_0.3_eV_of_the_conduction_band_bottom_percent": {"In 5p": 80, "Sn 5p": 7, "Sn 5s": 4, "F 2p": 4, "the rest": 4}, "shares_of_the_highest_filled_state_percent": {"In 5s": 48, "F 2p": 21, "Sn 5s": 19, "Sn 5p": 7, "In 5p": 4, "the rest": 1}, "shares_of_the_lowest_empty_state_percent": {"In 5p": 74, "Sn 5p": 12, "F 2p": 4, "Sn 5s": 3, "the rest": 6}}, "structure": {"cell": {"a": 6.733, "b": 13.036, "c": 5.359, "beta": 132.34}, "sites": [["In", "2a", 0, 0, 0], ["Sn", "2b", 0, 0.7475, 0.5], ["B", "2b", 0, 0.2587, 0.5], ["F", "4c", -0.0763, 0.3192, 0.2341], ["F", "4c", 0.2184, 0.6313, 0.8378], ["F", "4c", 0.2159, 0.195, 0.6059]], "relaxed_in": "r²SCAN+rVV10", "starting_structure": "a calculated one from the Alexandria database"}, "ground_state": {"method": "r²SCAN+rVV10", "program": "our DFT code", "energy_above_hull_meV_per_atom": 79, "magnetic_order": "none"}, "notes_on_the_results": {"notes": ["The remaining notes are on the crystal's structure and ground state.", "The crystal's relaxation moved far from the starting structure."]}, "run_times": {"this_property": ["Our DFT code, r²SCAN+rVV10 single point with density of states (9 atoms, 6×6×6 k-mesh, 12×12×12 k-mesh for the density of states): 38 s on 16 vCPUs (AMD EPYC)."]}}